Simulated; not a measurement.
{"material": "amorphous Al₀.₇Er₀.₃O₁.₅ on GaAs", "family": "amorphous insulators on silicon, germanium and other cubic channels", "design": {"channel": "GaAs", "host": "Al", "guest": "Er", "share": 0.3, "nitrogen": 0}, "what": "one cell of amorphous Al₀.₇Er₀.₃O₁.₅", "formula": "Al32Er14O69", "method": "Quenched from the melt with the learned potential PET-MAD, which also gave the vibrations, and relaxed with its cell in r²SCAN (our DFT code). The gap with vibrations is from one snapshot, so its difference from the gap at rest is noisy. A gap is at Γ. It passes over one filled level for every 20 anions, and up to as many empty ones that are spread over fewer than ten atoms. Our DFT code is version 0.2.0, and VASP is version 6.6.1, in our patched build r10. PET-MAD gives forces in two ways, as the gradient of its energy and by a quicker direct prediction, which needn't agree with it. This cell was quenched with the gradient, and the glasses in the method's own check against measurements with the direct forces. The optical permittivity is from r²SCAN in VASP.", "check_against_measurements": {"summary": "This method failed its check, against internal photoemission from one group on 12 channels and photoemission from seven groups on silicon. Between channels, a change in the insulator's conduction edge over the channel's valence edge was 0.68 eV off (root mean square), where 0.5 was allowed and predicting no change gives 0.70. A change of insulator was 0.69 eV off for electrons, against 0.64, and 0.87 for holes, against 0.92. Without silica, both were about twice as far off as predicting no change. Against internal photoemission, the conduction edges of insulators other than silica lay 0.5 eV too low on silicon, on average, and 0.5 eV too high on germanium. Barriers for holes were 0.7 eV too high on average, and Al₂O₃'s and HfO₂'s on silicon 0.9 to 2.3 eV too high. Nine of the alloy channels weren't compared, SiGe among them. The channel's gap, which the barrier for electrons subtracts, is unchecked, as are the density, the permittivity and the bonds.", "properties": {}}, "known_limit": "Where our DFT code holds a lanthanide's 4f shell in the core, it uses pslibrary's PAW files with an added f projector. That projector was set by agreement with VASP, so a repeat in VASP isn't wholly independent.", "caveats": ["The learned potential treated Er as Y. DFT has Er with its 4f shell in the core, so the edges leave out any 4f levels.", "By our own rule, a cell is partly crystallised if its cations' strongest Bragg peak is over half a perfect crystal's. Glassy ones have 0.15 to 0.4 of it, and some lie between.", "The hybrid's gaps of these glasses can miss those of real films by about 2 eV either way. Silica's is 9.9 eV against a measured 8.9 (Afanas'ev and Stesmans, 2000)."], "quench_ps": 13.8, "partly_crystallised": false, "density_g_cm3": 4.903, "optical_permittivity_zz": 2.951, "gap_ev": {"r2scan": 4.422, "hse06": 5.482, "dielectric_dependent_pbe0": 7.09, "dielectric_dependent_pbe0_with_vibrations": 6.7}, "cations": {"Al": {"anions_around": 4.25, "median_bond_angstrom": 1.781}, "Er": {"anions_around": 6.714, "median_bond_angstrom": 2.283}}, "largest_force_left_ev_angstrom": 0.035, "structure_from_learned_potential": {"lattice_angstrom": [[11.402, 0.0, 0.0], [0.0, 11.402, 0.0], [0.0, 0.0, 11.402]], "sites_fractional": [["O", 0.0735, 0.8885, 0.6809], ["O", 0.6354, 0.8436, 0.4115], ["O", 0.545, 0.5771, 0.3911], ["O", 0.3145, 0.3595, 0.6058], ["Al", 0.759, 0.0675, 0.8178], ["Al", 0.7405, 0.7745, 0.7338], ["Al", 0.6663, 0.6847, 0.386], ["Al", 0.3211, 0.332, 0.4445], ["O", 0.2414, 0.4679, 0.4117], ["Er", 0.9168, 0.7238, 0.9895], ["O", 0.6713, 0.3694, 0.2822], ["Al", 0.5774, 0.1601, 0.9979], ["Er", 0.1196, 0.7414, 0.5628], ["O", 0.8341, 0.8299, 0.6065], ["Al", 0.1682, 0.1636, 0.8522], ["Er", 0.783, 0.964, 0.141], ["Al", 0.0236, 0.4915, 0.6066], ["O", 0.1568, 0.4378, 0.1158], ["O", 0.4137, 0.5861, 0.609], ["Al", 0.3417, 0.7331, 0.0771], ["O", 0.017, 0.052, 0.2553], ["Al", 0.043, 0.5209, 0.1863], ["O", 0.2764, 0.8711, 0.0882], ["Al", 0.2852, 0.5111, 0.0837], ["O", 0.2242, 0.0148, 0.8511], ["O", 0.2266, 0.7463, 0.7663], ["Al", 0.9665, 0.7387, 0.2906], ["Er", 0.788, 0.4178, 0.1231], ["O", 0.9446, 0.827, 0.1635], ["O", 0.6268, 0.5317, 0.0585], ["O", 0.433, 0.8931, 0.8059], ["O", 0.4876, 0.7376, 0.0243], ["O", 0.2946, 0.2541, 0.8343], ["Al", 0.6622, 0.255, 0.6133], ["O", 0.4456, 0.3423, 0.3582], ["O", 0.8297, 0.7016, 0.3594], ["O", 0.7293, 0.0633, 0.3], ["O", 0.8102, 0.4378, 0.9215], ["O", 0.629, 0.3051, 0.9694], ["Al", 0.9267, 0.1707, 0.9863], ["Al", 0.3357, 0.8976, 0.4151], ["Al", 0.7358, 0.3163, 0.8472], ["O", 0.2012, 0.9852, 0.4034], ["Er", 0.6013, 0.5257, 0.6595], ["O", 0.5, 0.4407, 0.8242], ["O", 0.3899, 0.4185, 0.0149], ["O", 0.7213, 0.3779, 0.7084], ["O", 0.6937, 0.0604, 0.9721], ["Al", 0.1804, 0.6212, 0.8549], ["O", 0.7276, 0.78, 0.0244], ["Al", 0.3565, 0.3911, 0.8632], ["Al", 0.6198, 0.6823, 0.0856], ["Er", 0.5824, 0.1932, 0.3079], ["O", 0.8516, 0.2101, 0.8599], ["O", 0.0631, 0.841, 0.9358], ["O", 0.0815, 0.6391, 0.2729], ["O", 0.9188, 0.0235, 0.0236], ["O", 0.3918, 0.1148, 0.6916], ["Al", 0.1064, 0.3894, 0.3928], ["Al", 0.845, 0.7004, 0.5141], ["O", 0.6571, 0.1739, 0.7584], ["Er", 0.5792, 0.8877, 0.9323], ["O", 0.7905, 0.202, 0.5443], ["Al", 0.2779, 0.2191, 0.6601], ["O", 0.5762, 0.9333, 0.1503], ["O", 0.9005, 0.2629, 0.1044], ["O", 0.1917, 0.2624, 0.3512], ["O", 0.1585, 0.5623, 0.6208], ["Er", 0.3958, 0.0192, 0.1406], ["O", 0.9144, 0.5659, 0.1131], ["O", 0.022, 0.8265, 0.4083], ["O", 0.2318, 0.1078, 0.1857], ["Al", 0.9417, 0.9462, 0.6359], ["Al", 0.1496, 0.8756, 0.816], ["O", 0.2883, 0.7615, 0.4851], ["O", 0.4109, 0.0592, 0.3381], ["Al", 0.5435, 0.4379, 0.9745], ["O", 0.5202, 0.1752, 0.137], ["O", 0.1297, 0.186, 0.7028], ["O", 0.8251, 0.663, 0.8038], ["O", 0.0839, 0.1816, 0.9763], ["Al", 0.5746, 0.4266, 0.3885], ["Al", 0.5584, 0.8472, 0.2764], ["Er", 0.0849, 0.2458, 0.1745], ["Al", 0.2624, 0.1194, 0.3458], ["Al", 0.4395, 0.0828, 0.544], ["Al", 0.3799, 0.033, 0.8206], ["O", 0.9558, 0.4274, 0.7247], ["O", 0.0307, 0.5946, 0.881], ["O", 0.5941, 0.3754, 0.5325], ["Er", 0.7453, 0.021, 0.4777], ["Al", 0.2938, 0.5041, 0.6507], ["O", 0.5958, 0.721, 0.7252], ["O", 0.3163, 0.1757, 0.5001], ["Al", 0.0431, 0.9799, 0.3873], ["O", 0.8829, 0.0514, 0.7228], ["O", 0.0348, 0.3649, 0.5226], ["O", 0.4587, 0.0703, 0.9473], ["O", 0.4191, 0.9323, 0.541], ["O", 0.7106, 0.6338, 0.5337], ["Al", 0.8994, 0.5237, 0.829], ["Er", 0.4214, 0.7766, 0.6609], ["O", 0.2528, 0.6348, 0.9904], ["O", 0.3473, 0.6117, 0.182], ["O", 0.964, 0.6215, 0.5544], ["Er", 0.9386, 0.237, 0.6532], ["O", 0.4075, 0.8228, 0.2994], ["O", 0.626, 0.7123, 0.2341], ["Er", 0.0911, 0.9541, 0.0969], ["Er", 0.3578, 0.6208, 0.3695], ["O", 0.7186, 0.9128, 0.8001], ["O", 0.951, 0.0251, 0.5029], ["O", 0.0067, 0.4007, 0.2787], ["O", 0.2639, 0.4968, 0.8044], ["O", 0.5804, 0.1339, 0.5166]]}, "structure_after_r2scan": {"lattice_angstrom": [[11.314, -0.152, 0.126], [-0.152, 11.249, 0.22], [0.126, 0.22, 11.475]], "sites_fractional": [["O", 0.072, 0.8905, 0.6782], ["O", 0.6344, 0.8437, 0.4089], ["O", 0.5423, 0.5734, 0.3891], ["O", 0.3129, 0.3622, 0.6034], ["Al", 0.7629, 0.0677, 0.8179], ["Al", 0.739, 0.7754, 0.7387], ["Al", 0.6661, 0.6841, 0.3858], ["Al", 0.3198, 0.3319, 0.4455], ["O", 0.2431, 0.4675, 0.4067], ["Er", 0.9132, 0.7221, 0.9906], ["O", 0.6711, 0.3662, 0.2792], ["Al", 0.5759, 0.1569, 0.001], ["Er", 0.1204, 0.7486, 0.5625], ["O", 0.8291, 0.8333, 0.6065], ["Al", 0.1682, 0.1621, 0.8552], ["Er", 0.7809, 0.9585, 0.1397], ["Al", 0.0233, 0.4966, 0.6051], ["O", 0.1524, 0.432, 0.1144], ["O", 0.416, 0.5896, 0.6087], ["Al", 0.3373, 0.7345, 0.0801], ["O", 0.0185, 0.0481, 0.2479], ["Al", 0.037, 0.513, 0.1841], ["O", 0.2706, 0.8724, 0.0899], ["Al", 0.2847, 0.5084, 0.0877], ["O", 0.2244, 0.0128, 0.8502], ["O", 0.227, 0.7493, 0.7653], ["Al", 0.968, 0.7354, 0.288], ["Er", 0.7836, 0.4113, 0.1154], ["O", 0.9443, 0.8249, 0.1596], ["O", 0.6256, 0.5303, 0.0596], ["O", 0.4394, 0.8918, 0.8085], ["O", 0.4865, 0.7396, 0.0304], ["O", 0.2965, 0.2547, 0.8351], ["Al", 0.6691, 0.2574, 0.6102], ["O", 0.4461, 0.3339, 0.3572], ["O", 0.8292, 0.7022, 0.3591], ["O", 0.7297, 0.0649, 0.2949], ["O", 0.8069, 0.4374, 0.9189], ["O", 0.6265, 0.3041, 0.9648], ["Al", 0.9277, 0.1726, 0.9859], ["Al", 0.3402, 0.9017, 0.4166], ["Al", 0.7359, 0.3166, 0.8418], ["O", 0.2011, 0.9841, 0.4054], ["Er", 0.5974, 0.5242, 0.6548], ["O", 0.5011, 0.446, 0.8243], ["O", 0.3884, 0.4188, 0.0155], ["O", 0.7252, 0.3835, 0.7027], ["O", 0.6932, 0.061, 0.9717], ["Al", 0.1823, 0.6215, 0.8587], ["O", 0.7279, 0.7828, 0.0251], ["Al", 0.3556, 0.3942, 0.8655], ["Al", 0.6179, 0.6811, 0.0889], ["Er", 0.5806, 0.1892, 0.3042], ["O", 0.8565, 0.2136, 0.8578], ["O", 0.0592, 0.8424, 0.9349], ["O", 0.0766, 0.6323, 0.2663], ["O", 0.9137, 0.0214, 0.0199], ["O", 0.397, 0.1176, 0.6957], ["Al", 0.1047, 0.3877, 0.3923], ["Al", 0.8435, 0.706, 0.5135], ["O", 0.6629, 0.1751, 0.7568], ["Er", 0.5787, 0.8917, 0.9379], ["O", 0.7991, 0.2038, 0.5449], ["Al", 0.2805, 0.2187, 0.6629], ["O", 0.5768, 0.9374, 0.1479], ["O", 0.9017, 0.2629, 0.1015], ["O", 0.1874, 0.2584, 0.3582], ["O", 0.1606, 0.568, 0.6132], ["Er", 0.3919, 0.0163, 0.1465], ["O", 0.9085, 0.5589, 0.1121], ["O", 0.0244, 0.8206, 0.4043], ["O", 0.2391, 0.1165, 0.1899], ["Al", 0.9406, 0.9495, 0.6334], ["Al", 0.1462, 0.8759, 0.812], ["O", 0.2892, 0.7602, 0.4838], ["O", 0.4119, 0.0552, 0.3405], ["Al", 0.5443, 0.4386, 0.9728], ["O", 0.5175, 0.1744, 0.1381], ["O", 0.1288, 0.188, 0.7076], ["O", 0.8295, 0.6695, 0.8098], ["O", 0.0876, 0.1725, 0.9838], ["Al", 0.5744, 0.4222, 0.3862], ["Al", 0.5591, 0.8491, 0.2757], ["Er", 0.0816, 0.2389, 0.1805], ["Al", 0.2662, 0.1219, 0.3473], ["Al", 0.4429, 0.0841, 0.5505], ["Al", 0.3826, 0.03, 0.825], ["O", 0.9614, 0.4303, 0.7296], ["O", 0.0315, 0.5963, 0.8866], ["O", 0.5931, 0.3741, 0.5318], ["Er", 0.75, 0.0291, 0.4715], ["Al", 0.2918, 0.5064, 0.6493], ["O", 0.5962, 0.7151, 0.7236], ["O", 0.319, 0.1737, 0.5043], ["Al", 0.0448, 0.9765, 0.3818], ["O", 0.8893, 0.0538, 0.723], ["O", 0.0315, 0.3698, 0.5246], ["O", 0.4561, 0.0654, 0.953], ["O", 0.417, 0.9322, 0.5468], ["O", 0.7081, 0.6324, 0.5319], ["Al", 0.9022, 0.5276, 0.8294], ["Er", 0.4245, 0.7763, 0.6668], ["O", 0.2558, 0.6346, 0.9909], ["O", 0.3416, 0.61, 0.186], ["O", 0.9618, 0.6288, 0.5597], ["Er", 0.9407, 0.243, 0.6592], ["O", 0.4058, 0.8262, 0.2971], ["O", 0.6274, 0.7157, 0.2342], ["Er", 0.0866, 0.9554, 0.0873], ["Er", 0.3586, 0.6248, 0.3703], ["O", 0.7169, 0.9127, 0.8033], ["O", 0.9503, 0.0216, 0.4945], ["O", 0.0043, 0.3895, 0.281], ["O", 0.2618, 0.4982, 0.8034], ["O", 0.5865, 0.1322, 0.5133]]}, "run_times": ["r²SCAN and HSE06 on the channel's crystal in our DFT code (8 atoms): 46 s on 16 vCPUs (Intel Xeon).", "melt and quench of the insulator on the channel with PET-MAD, 10 runs (250 atoms): 1,013 to 1,496 s each on 16 vCPUs (AMD EPYC, Intel Xeon).", "r²SCAN relaxation of the stack in our DFT code, 10 runs (250 atoms): 264 to 833 s each on 16 vCPUs (AMD EPYC, Intel Xeon).", "melt, quench and vibrations of the glass with PET-MAD, on its energy's gradient, 6 runs (115 atoms): 2,945 to 4,943 s each on 4 vCPUs (AMD EPYC).", "r²SCAN relaxation of the glass in our DFT code, 6 runs (115 atoms): 120 to 340 s each on 16 vCPUs (AMD EPYC, Intel Xeon).", "levels of the glass in our DFT code, once with HSE06 and twice with dielectric-dependent PBE0, 6 runs (115 atoms): 183 to 378 s each on 16 vCPUs (AMD EPYC, Intel Xeon)."]}